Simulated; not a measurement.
{"formula": "Ga7AlSb8", "space_group": "F-43m", "property": "Seebeck coefficient against doping and temperature", "of": {"carriers": "electrons"}, "method": {"name": "Boltzmann equation at a constant relaxation time, on HSE06's bands with spin–orbit coupling, as our own script fitted them to its levels and r²SCAN's", "program": "The DFT code and BoltzTraP2 26.3.1", "known_error": "In our tests on 16 doped crystals with gaps under 1 eV in r²SCAN, it missed 66 measured coefficients by 20 μV/K in the median, and nine in ten by under 70."}, "notes": ["BoltzTraP2 interpolated the bands from 75 k-points that symmetry leaves distinct, and misses further points near the edges by about 2 meV.", "Each mass is that of one parabolic band with as many electrons and the same conductivity or Seebeck coefficient. Those are of the electrons alone, and count the undoped crystal's own among them.", "While one sign of carrier conducts, the coefficient depends on how the relaxation time changes with energy, and not on its length. The second set of values has scattering in proportion to the density of states, which in doped crystals missed measurements by more, nearly always falling short, and sometimes had the wrong sign.", "Doping only moves the Fermi level in the static crystal's bands, which is crude at 10²¹ per cm³. Phonon drag and polarons are left out, and whether the crystal can be so doped or so heated isn't calculated.", "The remaining notes are on the crystal's structure and ground state.", "Without spin–orbit coupling, a narrow gap in r²SCAN+rVV10 of a compound of Sb, Te, Hg or Tl can be too wide as well as too narrow.", "With spin–orbit coupling a gap in r²SCAN+rVV10 is usually too narrow, so it needn't be nearer the real one than the gap without."], "caution": "Some of these results are doubtful; see the notes after them.", "values": {"net_doping_per_cm3": [1e+18, 1e+19, 1e+20, 1e+21], "seebeck_coefficient_microvolt_per_K": {"300 K": [-223, -169, -70, null], "600 K": [-439, -273, -129, null], "900 K": [-511, -349, -184, null]}, "seebeck_coefficient_with_scattering_by_density_of_states_microvolt_per_K": {"300 K": [-79, 27, -33, null], "600 K": [-225, -63, -42, null], "900 K": [-322, -148, -54, null]}, "conductivity_over_relaxation_time_1e18_per_ohm_m_s": {"300 K": [0.3, 1.9, 17, null], "600 K": [0.2, 1.8, 15, null], "900 K": [0.17, 1.6, 14, null]}, "undoped_seebeck_coefficient_microvolt_per_K": {"600 K": -319, "900 K": -216}, "undoped_seebeck_coefficient_with_scattering_by_density_of_states_microvolt_per_K": {"600 K": -582, "900 K": -353}, "undoped_conductivity_over_relaxation_time_1e18_per_ohm_m_s": {"600 K": 0.0019, "900 K": 0.048}, "undoped_carriers_of_each_sign_per_cm3": {"600 K": 6500000000000000.0, "900 K": 2e+17}, "fermi_level_above_the_conduction_band_bottom_eV": {"300 K": [0.03, 0.11, 0.25, null], "600 K": [-0.07, 0.06, 0.23, null], "900 K": [-0.2, -0.02, 0.19, null]}, "conductivity_mass_in_electron_masses": {"300 K": [0.094, 0.15, 0.17, null], "600 K": [0.14, 0.16, 0.18, null], "900 K": [0.18, 0.18, 0.2, null]}, "seebeck_mass_in_electron_masses": {"300 K": [0.12, 0.34, 0.52, null], "600 K": [0.33, 0.41, 0.53, null], "900 K": [0.48, 0.5, 0.6, null]}, "highest_power_factor_over_relaxation_time_1e10_W_per_m_K2_s": {"300 K": 9.3, "600 K": 35, "900 K": 72}, "doping_at_that_power_factor_per_cm3": {"300 K": 7e+20, "600 K": 8e+20, "900 K": 9e+20}, "seebeck_coefficient_at_that_power_factor_microvolt_per_K": {"300 K": -36, "600 K": -68, "900 K": -95}, "with_a_coefficient_of_at_least_100_microvolt_per_K": {"highest_power_factor_over_relaxation_time_1e10_W_per_m_K2_s": {"300 K": 8.6, "600 K": 26, "900 K": 69}, "doping_at_that_power_factor_per_cm3": {"300 K": 5e+19, "600 K": 1e+20, "900 K": 7e+20}, "seebeck_coefficient_at_that_power_factor_microvolt_per_K": {"300 K": -101, "600 K": -119, "900 K": -100}}, "gap_of_these_bands_eV": 0.76}, "structure": {"cell": {"a": 12.222}, "sites": [["Ga", "4a", 0, 0, 0], ["Ga", "24g", 0.0002, 0.25, 0.25], ["Al", "4b", 0.5, 0.5, 0.5], ["Sb", "16e", 0.3746, 0.3746, 0.3746], ["Sb", "16e", 0.875, 0.875, 0.875]], "relaxed_in": "r²SCAN+rVV10", "starting_structure": "an ordered model of a disordered alloy, made by putting other elements into a structure from the Materials Project or the Crystallography Open Database and relaxing it with the learned potential PET-OMat"}, "ground_state": {"method": "r²SCAN+rVV10", "program": "dft", "energy_above_hull_meV_per_atom": 1, "magnetic_order": "none"}, "notes_on_the_results": {"notes": ["The bands are r²SCAN's, corrected by a fit to HSE06's own levels at 33 k-points. Near the edges the fit misses a point that is left out of it by about 2 meV, on average.", "The bands have a gap of 0.76 eV, against a gap of 0.37 eV in r²SCAN with spin–orbit coupling. HSE06 was made self-consistent on a thin k-mesh, which can widen a narrow gap by about 0.05 eV.", "Within 0.3 eV of their bottom, the conduction bands have minima at Γ (one valley) and at Γ (one valley, shared by 3 bands, 0.10 eV higher).", "The undoped crystal's own electrons and holes change the coefficient by 10 μV/K or more up to 10¹⁸ per cm³ at 900 K, and the second set's often at heavier doping and lower temperature too. Those values hang on the gap, and on giving electrons and holes the same relaxation time.", "The undoped values hang on the gap, and the coefficient above all on the assumption that electrons and holes have the same relaxation time. At 600 K they hold only for a perfect crystal, since a real one's defects can outnumber so few carriers. At 300 K the gap is too wide for the sums to give them.", "A null Seebeck coefficient at one doping is where the Fermi level would lie over 0.5 eV beyond the gap, which wasn't calculated.", "The highest power factor is sought among the dopings of 10¹⁷ to 10²¹ per cm³ that give the coefficient the carriers' own sign, and leave the Fermi level within 0.5 eV of the gap. At 300, 600 and 900 K it is still rising at one of those limits. At 300, 600 and 900 K its coefficient is under 100 μV/K in size, so the carriers' own conduction of heat would leave a poor thermoelectric."]}, "run_times": {"this_property": ["r²SCAN single point, 2 runs (16 atoms): 11 s (3×3×3 k-mesh) and 19 s (5×5×5 k-mesh) on 4 vCPUs (AMD EPYC).", "r²SCAN single point with band energies (16 atoms, 4×4×4 k-mesh, bands at 32 k-points): 13 s on 16 vCPUs (AMD EPYC).", "r²SCAN single point with band energies, 2 runs (16 atoms, 4×4×4 k-mesh): 21 s (bands at 9 k-points) and 25 s (bands at 11 k-points) on 4 vCPUs (AMD EPYC).", "r²SCAN+SOC single point with band energies, 5 runs (16 atoms, 4×4×4 k-mesh): from 13 s (bands at 3 k-points) to 74 s (bands at 46 k-points) on 16 vCPUs (AMD EPYC), summing to 3.1 min.", "Gaussian-process model of a hybrid's correction to the bands, 3 runs: 2 s each on 4 vCPUs (AMD EPYC), summing to 6 s.", "HSE06+SOC single point with band energies, 4 runs (16 atoms, 2×2×2 k-mesh, light settings): from 2.9 min (bands at 6 k-points) to 4.2 min (bands at 9 k-points) on 32 vCPUs (AMD EPYC), summing to 14 min.", "BoltzTraP2, band interpolation and Boltzmann transport (16 atoms, 28 bands, 75 irreducible k-points): 7 s on 4 vCPUs (AMD EPYC).", "BoltzTraP2, band interpolation and search for valleys (16 atoms, 28 bands, 75 irreducible k-points): 7 s on 4 vCPUs (AMD EPYC).", "Together these used 8.4 vCPU-hours."]}}